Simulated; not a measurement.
{"material": "amorphous LaYO₃ on monolayer WS₂", "family": "amorphous insulators on monolayer channels", "design": {"channel": "WS2", "host": "Y", "guest": "La", "share": 0.5, "nitrogen": 0}, "what": "one periodic stack of amorphous LaYO₃ and monolayer WS₂, with two interfaces", "formula": "La21W12Y21H8O67S24", "method": "A stack is periodic, with one perfect trigonal prismatic sheet of 12 formula units between the two faces of a film of the insulator. The film was melted and quenched alone by the learned potential PET-MAD, with every mass set to 25 u, and four hydrogens on each face, which extra anions balance (two H₂O in an oxide). Restraints kept it within 21 Å, the anions apart, and each hydrogen on an anion near its face. That potential, with D3's dispersion, laid the sheet on the film and set the stack's height. Then r²SCAN+rVV10 relaxed its atoms for up to about eight steps at Γ, and r²SCAN at one other k-point lined up the sheet and the film's middle by the potentials at their atoms. The insulator's edges are medians over 6 cells of the glass alone, which PET-MAD quenched and r²SCAN relaxed. They are from PBE0 with 1/ε∞ of exact exchange, in one snapshot of PET-MAD's zero-point and 300 K vibrations. The sheet is cut from the 2H crystal, as r²SCAN+rVV10 relaxes that. Its edges are the free sheet's in HSE06, each moved as spin–orbit coupling moves r²SCAN's. The code is our DFT code, but for the crystal, the spin–orbit shifts and the glass's ε∞, which are VASP's.", "check_against_measurements": {"summary": "This method failed its check, against 20 barriers for holes by photoemission on MoS₂ and WS₂ of one or more layers. A change of insulator was 1.31 eV off (root mean square), where 0.5 was allowed and predicting no change gives 1.28. The values were 1.0 eV off, and the worst, one each of TiO₂ and ZnO, 2.5 eV. Three changes of channel on silica were 0.95 eV off, against 0.57. Six conduction edges by internal photoemission were from 0.4 eV too low to 1.4 eV too high. These figures are from before hydrogen was tethered to the anions in the melt. The channel's gap, which the barrier for electrons subtracts, is unchecked, as are the density, the permittivity and the bonds.", "properties": {}}, "caveats": ["The barriers rest on the dipoles of the film's faces, which the potential and the assumed amount of hydrogen set, and the standard errors leave that out. The potential feels no long-range field, and nothing keeps a film unpolarised. So a stack's barriers are for the film's middle, between faces whose own can differ by 2 eV. An insulator that is grown on a sheet may meet it quite differently, and its screening of the sheet's gap isn't included.", "A stack has a gap if r²SCAN gives it over 0.3 eV at its one k-point. The others are averaged in, and the mean is unsound if they are the majority.", "By our own rule, a cell is partly crystallised if its cations' strongest Bragg peak is over half a perfect crystal's. Glassy ones have 0.15 to 0.4 of it, and some lie between.", "The hybrid's gaps of these glasses can miss those of real films by about 2 eV either way. Silica's is 9.9 eV against a measured 8.9 (Afanas'ev and Stesmans, 2000).", "The quick quench leaves defects in some films, such as molecules of water, or silicon with under four anions."], "against_photoemission": "This very pair wasn't compared. In the check's Y₂O₃ on monolayer WS₂, the barrier for holes is 1.40 eV below one group's measured value. This design may miss by another amount.", "this_stack": {"electron_barrier_ev": 3.354, "hole_barrier_ev": -0.058, "r2scan_gap_at_one_k_point_ev": 1.058}, "mean_of_all_stacks": {"electron_barrier_ev": 3.255, "hole_barrier_ev": 0.04, "percent_with_a_gap": 100.0}, "partly_crystallised": false, "strongest_bragg_peak_of_the_cations": 0.478, "closest_pair_across_without_hydrogen": {"atoms": "S–O", "angstrom": 2.87}, "hydrogens_on_no_anion": 0, "quench_ps": 14.7, "structure_from_learned_potential": {"lattice_angstrom": [[10.97, 0.0, 0.0], [-5.485, 9.5, 0.0], [0.0, 0.0, 25.089]], "sites_fractional": [["W", 0.1299, 0.6448, 0.0629], ["S", 0.7981, 0.3107, 0.0003], ["S", 0.7953, 0.3112, 0.1253], ["W", 0.2968, 0.9781, 0.062], ["S", 0.9637, 0.6442, 1.0], ["S", 0.9628, 0.6453, 0.1245], ["W", 0.1293, 0.1433, 0.0639], ["S", 0.7964, 0.8122, 0.9992], ["S", 0.7934, 0.8084, 0.1232], ["W", 0.2958, 0.4781, 0.0631], ["S", 0.9645, 0.1446, 0.0019], ["S", 0.9624, 0.1432, 0.1261], ["W", 0.4619, 0.8108, 0.0619], ["S", 0.1285, 0.4758, 0.0012], ["S", 0.1294, 0.4782, 0.1258], ["W", 0.4637, 0.312, 0.0621], ["S", 0.1296, 0.9789, 0.0001], ["S", 0.1306, 0.9765, 0.1247], ["W", 0.6288, 0.6439, 0.0611], ["S", 0.2943, 0.3097, 0.002], ["S", 0.2978, 0.3121, 0.1253], ["W", 0.797, 0.9773, 0.0628], ["S", 0.4608, 0.6436, 0.9998], ["S", 0.4635, 0.6456, 0.1237], ["W", 0.63, 0.1461, 0.0624], ["S", 0.2955, 0.8107, 0.9998], ["S", 0.2975, 0.8131, 0.1245], ["W", 0.7968, 0.4776, 0.0623], ["S", 0.463, 0.1451, 0.9999], ["S", 0.462, 0.1461, 0.1236], ["W", 0.9625, 0.8107, 0.0618], ["S", 0.6303, 0.4771, 0.9992], ["S", 0.6298, 0.4789, 0.124], ["W", 0.9624, 0.3105, 0.0637], ["S", 0.6303, 0.9788, 0.0008], ["S", 0.6297, 0.978, 0.1242], ["O", 0.7083, 0.0462, 0.4125], ["La", 0.8932, 0.1718, 0.4676], ["O", 0.2543, 0.3239, 0.2674], ["Y", 0.8797, 0.8002, 0.6659], ["O", 0.9512, 0.9931, 0.6165], ["O", 0.5287, 0.8566, 0.8361], ["O", 0.3125, 0.3117, 0.7092], ["O", 0.5299, 0.2563, 0.772], ["O", 0.013, 0.5078, 0.3389], ["Y", 0.1559, 0.1582, 0.651], ["O", 0.5918, 0.1539, 0.8833], ["O", 0.1374, 0.2838, 0.5784], ["O", 0.9949, 0.0314, 0.4615], ["O", 0.3108, 0.116, 0.6076], ["Y", 0.9026, 0.8821, 0.5347], ["O", 0.8444, 0.4968, 0.8624], ["O", 0.0128, 0.258, 0.3862], ["O", 0.0636, 0.7643, 0.6531], ["Y", 0.4683, 0.1568, 0.3022], ["O", 0.9303, 0.9863, 0.3327], ["La", 0.1514, 0.7828, 0.3272], ["O", 0.6113, 0.4039, 0.6397], ["Y", 0.7641, 0.7831, 0.2915], ["La", 0.4643, 0.8421, 0.249], ["La", 0.8694, 0.4963, 0.5101], ["O", 0.9628, 0.4404, 0.5916], ["La", 0.1822, 0.2887, 0.8827], ["O", 0.4634, 0.9467, 0.4635], ["Y", 0.9622, 0.3819, 0.8297], ["Y", 0.0778, 0.1022, 0.2606], ["O", 0.1779, 0.5336, 0.8704], ["La", 0.5521, 0.352, 0.8578], ["Y", 0.8155, 0.1214, 0.3327], ["O", 0.7416, 0.4364, 0.4292], ["La", 0.5657, 0.4572, 0.7216], ["O", 0.2297, 0.0558, 0.3042], ["O", 0.7936, 0.7042, 0.475], ["Y", 0.5145, 0.8401, 0.5261], ["O", 0.7213, 0.2523, 0.5172], ["O", 0.446, 0.6446, 0.5786], ["La", 0.5589, 0.2068, 0.5928], ["O", 0.8429, 0.6298, 0.7275], ["Y", 0.9212, 0.0856, 0.7564], ["O", 0.4643, 0.9389, 0.6036], ["Y", 0.2367, 0.8703, 0.465], ["O", 0.3954, 0.6378, 0.7499], ["O", 0.8156, 0.6921, 0.5874], ["O", 0.2345, 0.6954, 0.2541], ["Y", 0.1855, 0.5142, 0.566], ["La", 0.9746, 0.5383, 0.6759], ["O", 0.2461, 0.7231, 0.4047], ["O", 0.2426, 0.7327, 0.5369], ["O", 0.6797, 0.2313, 0.3426], ["Y", 0.2298, 0.8776, 0.5973], ["O", 0.5352, 0.0841, 0.2307], ["O", 0.9353, 0.8836, 0.2287], ["O", 0.447, 0.3067, 0.3633], ["O", 0.0123, 0.2394, 0.6871], ["O", 0.9562, 0.2127, 0.263], ["O", 0.5018, 0.7059, 0.4572], ["La", 0.2635, 0.2069, 0.5196], ["Y", 0.2015, 0.4312, 0.727], ["La", 0.2852, 0.7454, 0.8043], ["O", 0.6428, 0.8933, 0.3104], ["O", 0.2159, 0.5731, 0.6548], ["O", 0.4134, 0.9379, 0.3271], ["O", 0.3212, 0.5503, 0.3412], ["Y", 0.7961, 0.4689, 0.3451], ["O", 0.0376, 0.4414, 0.484], ["La", 0.612, 0.104, 0.7378], ["O", 0.8312, 0.9094, 0.8203], ["O", 0.5147, 0.3849, 0.5293], ["O", 0.64, 0.5782, 0.8078], ["Y", 0.6139, 0.7642, 0.7843], ["O", 0.6979, 0.9376, 0.7225], ["La", 0.4606, 0.7566, 0.6625], ["O", 0.8988, 0.7021, 0.3307], ["Y", 0.5929, 0.5584, 0.5901], ["O", 0.9452, 0.2353, 0.8931], ["O", 0.6218, 0.6691, 0.6721], ["O", 0.0744, 0.5298, 0.7624], ["La", 0.7337, 0.0403, 0.8788], ["O", 0.5568, 0.6534, 0.2436], ["O", 0.3782, 0.9324, 0.7408], ["La", 0.8729, 0.1742, 0.6078], ["O", 0.6397, 0.6416, 0.3604], ["O", 0.4219, 0.46, 0.8925], ["La", 0.1315, 0.45, 0.2722], ["O", 0.3398, 0.1129, 0.4535], ["Y", 0.8908, 0.8282, 0.4038], ["O", 0.1067, 0.8885, 0.4024], ["O", 0.7541, 0.979, 0.5384], ["O", 0.7962, 0.178, 0.7981], ["O", 0.2783, 0.3631, 0.4501], ["O", 0.0493, 0.9962, 0.7231], ["La", 0.1945, 0.1493, 0.3881], ["O", 0.1264, 0.9213, 0.5317], ["La", 0.5807, 0.185, 0.4337], ["O", 0.1419, 0.8461, 0.8158], ["Y", 0.4518, 0.4699, 0.3088], ["O", 0.7146, 0.2057, 0.6573], ["La", 0.2667, 0.0652, 0.7719], ["O", 0.6195, 0.4084, 0.2733], ["La", 0.5447, 0.5232, 0.4433], ["La", 0.9013, 0.7232, 0.8099], ["Y", 0.4913, 0.831, 0.3903], ["O", 0.3099, 0.1915, 0.8499], ["Y", 0.1664, 0.4872, 0.4086], ["O", 0.0986, 0.2862, 0.7978], ["H", 0.596, 0.1436, 0.2031], ["H", 0.6491, 0.4287, 0.2367], ["H", 0.9455, 0.8393, 0.1975], ["H", 0.5511, 0.6186, 0.2079], ["H", 0.8678, 0.515, 0.8998], ["H", 0.179, 0.5552, 0.9077], ["H", 0.5074, 0.0923, 0.9029], ["H", 0.4617, 0.5596, 0.8973]]}, "structure_after_r2scan": {"lattice_angstrom": [[10.97, 0.0, 0.0], [-5.485, 9.5, 0.0], [0.0, 0.0, 25.089]], "sites_fractional": [["W", 0.0876, 0.5847, 0.0637], ["S", 0.7555, 0.2514, 0.0007], ["S", 0.7531, 0.2508, 0.126], ["W", 0.2542, 0.9182, 0.0615], ["S", 0.9206, 0.5835, 0.0008], ["S", 0.9204, 0.5851, 0.1259], ["W", 0.0855, 0.083, 0.0631], ["S", 0.7525, 0.7505, 0.0], ["S", 0.7532, 0.7496, 0.1254], ["W", 0.2527, 0.4176, 0.0641], ["S", 0.919, 0.0838, 0.001], ["S", 0.9201, 0.0832, 0.1265], ["W", 0.419, 0.7512, 0.0633], ["S", 0.086, 0.4166, 0.0015], ["S", 0.0866, 0.4179, 0.127], ["W", 0.4202, 0.2502, 0.0626], ["S", 0.0857, 0.9173, 0.9995], ["S", 0.0888, 0.9169, 0.1244], ["W", 0.5861, 0.5841, 0.0627], ["S", 0.2527, 0.2508, 0.0014], ["S", 0.2532, 0.2492, 0.1259], ["W", 0.7539, 0.9168, 0.0636], ["S", 0.4184, 0.5849, 0.0014], ["S", 0.4194, 0.5848, 0.1259], ["W", 0.5867, 0.0859, 0.063], ["S", 0.2531, 0.7494, 0.9998], ["S", 0.2535, 0.7534, 0.1255], ["W", 0.7538, 0.4172, 0.0634], ["S", 0.4213, 0.0852, 0.9994], ["S", 0.4184, 0.0839, 0.125], ["W", 0.9196, 0.7507, 0.0627], ["S", 0.5883, 0.4177, 0.0004], ["S", 0.5859, 0.417, 0.1256], ["W", 0.9201, 0.2504, 0.064], ["S", 0.5869, 0.9182, 0.0009], ["S", 0.587, 0.9188, 0.1254], ["O", 0.7221, 0.0729, 0.4127], ["La", 0.9091, 0.1952, 0.4672], ["O", 0.2597, 0.338, 0.2667], ["Y", 0.8913, 0.8209, 0.6655], ["O", 0.9664, 0.0145, 0.6162], ["O", 0.5404, 0.8714, 0.837], ["O", 0.3251, 0.3341, 0.7083], ["O", 0.5427, 0.2713, 0.7714], ["O", 0.0193, 0.5311, 0.3383], ["Y", 0.17, 0.1785, 0.6509], ["O", 0.5961, 0.1642, 0.891], ["O", 0.1509, 0.3055, 0.5784], ["O", 0.009, 0.0519, 0.4599], ["O", 0.3265, 0.1377, 0.608], ["Y", 0.9186, 0.9048, 0.5345], ["O", 0.8555, 0.5116, 0.863], ["O", 0.0297, 0.284, 0.3818], ["O", 0.0742, 0.7854, 0.6517], ["Y", 0.4791, 0.1724, 0.2995], ["O", 0.9409, 0.0059, 0.3324], ["La", 0.1625, 0.7973, 0.3284], ["O", 0.6289, 0.4282, 0.6385], ["Y", 0.7734, 0.8004, 0.2922], ["La", 0.4728, 0.8518, 0.2532], ["La", 0.8805, 0.5188, 0.5088], ["O", 0.9742, 0.4615, 0.5906], ["La", 0.2022, 0.3134, 0.8798], ["O", 0.4767, 0.9682, 0.4646], ["Y", 0.9757, 0.399, 0.8298], ["Y", 0.0835, 0.1172, 0.2621], ["O", 0.1932, 0.5504, 0.871], ["La", 0.5681, 0.3648, 0.8562], ["Y", 0.8255, 0.1417, 0.3333], ["O", 0.7521, 0.4593, 0.4274], ["La", 0.5767, 0.4754, 0.7205], ["O", 0.2397, 0.0703, 0.3], ["O", 0.8151, 0.7253, 0.4741], ["Y", 0.533, 0.8655, 0.5266], ["O", 0.7355, 0.2735, 0.5154], ["O", 0.4578, 0.6661, 0.5779], ["La", 0.5764, 0.2301, 0.5915], ["O", 0.8531, 0.6512, 0.7274], ["Y", 0.935, 0.1032, 0.7564], ["O", 0.4807, 0.9613, 0.6042], ["Y", 0.2505, 0.891, 0.4658], ["O", 0.4069, 0.6543, 0.7503], ["O", 0.8264, 0.7154, 0.5867], ["O", 0.2411, 0.7072, 0.2505], ["Y", 0.1975, 0.5365, 0.5651], ["La", 0.9827, 0.5569, 0.6744], ["O", 0.2621, 0.7423, 0.406], ["O", 0.2551, 0.7555, 0.5373], ["O", 0.6918, 0.2528, 0.3398], ["Y", 0.2441, 0.9005, 0.5975], ["O", 0.5583, 0.0984, 0.2284], ["O", 0.9325, 0.9029, 0.2223], ["O", 0.4581, 0.3191, 0.36], ["O", 0.025, 0.2569, 0.6877], ["O", 0.9572, 0.2238, 0.26], ["O", 0.5279, 0.7341, 0.4568], ["La", 0.278, 0.2285, 0.52], ["Y", 0.2118, 0.4503, 0.7256], ["La", 0.2964, 0.7619, 0.8032], ["O", 0.652, 0.906, 0.3148], ["O", 0.2258, 0.5915, 0.6547], ["O", 0.424, 0.9545, 0.3263], ["O", 0.3336, 0.57, 0.3387], ["Y", 0.8001, 0.4924, 0.3429], ["O", 0.054, 0.4621, 0.4838], ["La", 0.6266, 0.1207, 0.7353], ["O", 0.8415, 0.9262, 0.8214], ["O", 0.531, 0.4062, 0.5283], ["O", 0.6481, 0.5929, 0.8091], ["Y", 0.6258, 0.7807, 0.7835], ["O", 0.7153, 0.9564, 0.7229], ["La", 0.4698, 0.7738, 0.6615], ["O", 0.9154, 0.7288, 0.3264], ["Y", 0.6053, 0.5796, 0.5895], ["O", 0.9625, 0.2525, 0.8955], ["O", 0.6319, 0.6873, 0.6717], ["O", 0.0824, 0.5454, 0.7627], ["La", 0.7439, 0.0557, 0.8777], ["O", 0.5685, 0.6724, 0.2426], ["O", 0.3911, 0.9491, 0.7415], ["La", 0.8894, 0.1957, 0.6074], ["O", 0.6534, 0.6416, 0.3566], ["O", 0.447, 0.4728, 0.902], ["La", 0.134, 0.4631, 0.276], ["O", 0.3518, 0.1337, 0.4532], ["Y", 0.9097, 0.8526, 0.4038], ["O", 0.1217, 0.908, 0.402], ["O", 0.7721, 0.0037, 0.5378], ["O", 0.8077, 0.1944, 0.8001], ["O", 0.2943, 0.3861, 0.448], ["O", 0.0622, 0.0153, 0.7231], ["La", 0.2106, 0.1707, 0.3874], ["O", 0.141, 0.9441, 0.5318], ["La", 0.593, 0.2088, 0.4326], ["O", 0.1541, 0.8635, 0.8165], ["Y", 0.4598, 0.4835, 0.3069], ["O", 0.7325, 0.2321, 0.6578], ["La", 0.2785, 0.0799, 0.771], ["O", 0.6243, 0.421, 0.2688], ["La", 0.5625, 0.545, 0.4425], ["La", 0.9129, 0.7402, 0.8099], ["Y", 0.5052, 0.8561, 0.3926], ["O", 0.3231, 0.2079, 0.85], ["Y", 0.1849, 0.5076, 0.4099], ["O", 0.1115, 0.3067, 0.7979], ["H", 0.6578, 0.1631, 0.2195], ["H", 0.6554, 0.4368, 0.2323], ["H", 0.9764, 0.8469, 0.217], ["H", 0.5647, 0.6321, 0.2081], ["H", 0.8788, 0.5303, 0.9005], ["H", 0.196, 0.579, 0.9076], ["H", 0.4984, 0.0887, 0.892], ["H", 0.4911, 0.5714, 0.8943]]}, "definitions": "The barrier for holes is the channel's valence edge less the insulator's, and that for electrons is the insulator's conduction edge less the channel's. By our own rule, the glass's valence edge passes over one filled level for every 20 anions, which in oxides usually puts it 0.2 to 0.7 eV under the highest, and with nitrogen can put it further. Its conduction edge passes over up to as many empty levels that are spread over fewer than ten atoms.", "run_times": ["r²SCAN and HSE06 on the channel in our DFT code, 2 runs (3 to 12 atoms): 22 to 28 s each on 16 vCPUs (AMD EPYC, Intel Xeon).", "melt, quench and vibrations of the glass with PET-MAD, 6 runs (95 atoms): 1,310 to 1,797 s each on 4 vCPUs (AMD EPYC).", "r²SCAN relaxation of the glass in our DFT code, 6 runs (95 atoms): 314 to 618 s each on 16 vCPUs (AMD EPYC, Intel Xeon).", "levels of the glass in our DFT code, once with HSE06 and twice with dielectric-dependent PBE0, 6 runs (95 atoms): 247 to 301 s each on 16 vCPUs (AMD EPYC).", "melt and quench of the film with PET-MAD, 16 runs (117 atoms): 1,186 to 2,096 s each on 4 vCPUs (AMD EPYC).", "relaxation of the sheet on the film with PET-MAD and D3, 16 runs (153 atoms): 379 to 645 s each on 4 vCPUs (AMD EPYC).", "r²SCAN+rVV10 relaxation of the stack in our DFT code, 16 runs (153 atoms): 76 to 275 s each on 16 vCPUs (AMD EPYC, Intel Xeon)."]}